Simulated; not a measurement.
{"formula": "ZnTi(BO3)2", "space_group": "P2_1/c", "property": "point defect", "of": {"defect": "Si on B's site"}, "method": {"name": "HSE06 supercell at one k-point, with the atoms held where r²SCAN left them after a search in PBEsol, and corrected for its size", "program": "VASP 6.6.1, with our DFT code for the band gap and the permittivities, and pydefect 0.10.1 for the correction"}, "notes": ["Charges from +1 to −1 were calculated, in a supercell of 120 atoms whose images lie 10.5 Å apart. There, at one mean-value k-point, away from Γ, VASP relaxed ten defect structures with PBEsol, and then, with r²SCAN, the best at each charge that the defect held. A relaxation stops, often at its first step in the second functional, once it is predicted to gain under 4 meV more in the first or 8 meV in the second, and that gain is counted. One that runs out of steps may have up to 50 meV left. The size correction (after Kumagai and Oba) uses a static permittivity of 17 to 26 by axis.", "Only the nearest neighbours are listed, so longer bonds may be left out.", "In such a compound of Ti, HSE06's gap may be too wide as well as too narrow, and the levels' depths err with it.", "The remaining notes are on the crystal's structure and ground state.", "In a wide-gap oxide of Ti, V, Nb, Ta, Mo or W, the gap in r²SCAN is typically 0 to 15% below the measured edge of absorption, by our tests."], "caution": "Some of these results are doubtful; see the notes after them.", "structure": {"cell": {"a": 4.433, "b": 5.65, "c": 8.614, "beta": 119.54}, "sites": [["Zn", "2a", 0, 0, 0], ["Ti", "2d", 0.5, 0, 0.5], ["B", "4e", 0.2483, 0.1294, 0.7472], ["O", "4e", 0.0642, 0.6735, 0.904], ["O", "4e", 0.2742, 0.1959, 0.9081], ["O", "4e", 0.4766, 0.5385, 0.7628]], "relaxed_in": "r²SCAN", "starting_structure": "a calculated one from the Open Quantum Materials Database"}, "values": {"host_band_gap_eV": 4.38, "stable_charges": [1, 0], "further_charges_may_be_stable": true, "transition_levels": [{"charges": "+1/0", "above_valence_band_eV": 3.37, "below_conduction_band_eV": 1.01}]}, "ground_state": {"method": "r²SCAN", "program": "our DFT code", "energy_above_hull_meV_per_atom": 72, "magnetic_order": "none"}, "notes_on_the_results": {"notes": ["VASP then ran HSE06 on two of the defect's structures and on the perfect cell, with the atoms held. Those are the states that were stable in r²SCAN or might become so, and the hybrid hasn't tested any other charge. The valence-band top is the perfect cell's highest level, moved by r²SCAN's step from its k-point to the true top, and the gap of 4.4 eV is HSE06's by our DFT code.", "As the Fermi level rises through the gap, the defect's charge goes from +1 to 0. (+1/0) lies 3.37 eV above the valence-band top and 1.01 eV below the conduction-band bottom. No negative state was found to be stable in the gap (but no starting structure put a second electron into the first one's distortion).", "Counting from the valence-band top, the study from r²SCAN's energies, in the same gap, has (+1/0) at 3.34 eV. That study's energy at a charge of 0 isn't plain r²SCAN's, whose self-interaction tends to spread a carrier. The trapped electron's energy is taken from its orbital, as calculated in the same structure without that carrier.", "At a charge of +1, it has 4 O at 1.59 to 1.70 Å, where B had 3 O at 1.38 Å, and lies 0.5 Å off the site. At a charge of 0, with one unpaired electron and 95% of the atoms' spin on one Ti, it has 4 O at 1.59 to 1.71 Å, where B had 3 O at 1.38 Å, and lies 0.5 Å off the site.", "With self-interaction taken out, the study in r²SCAN traps an electron 1.05 eV from the conduction-band bottom, at a charge of 0. Methods can differ by half an eV or more on such a carrier, even on one structure.", "At a charge of −1 the extra electrons spread widely from each of the search's usual starting structures that settled in PBEsol, whose conduction band lies too low. So four distorted starting structures were relaxed again at a k-point where that band lies 0.05 eV higher. None gave a settled structure with those electrons localised in the gap. A DX centre isn't ruled out."], "on_the_method": {"known_error": "Twenty donors' levels were 0.13 eV from measured ones on average, but the eight deeper than 0.1 eV were 0.3 off and the worst 1.2."}}, "run_times": {"this_property": ["Our DFT code, r²SCAN single point (20 atoms, 48 k-points): 5 s on 4 vCPUs (AMD EPYC).", "Our DFT code, HSE06 single point with band energies (20 atoms, 36 k-points, bands at 5 k-points): 2.6 min on 16 vCPUs (Intel Xeon).", "Our DFT code, r²SCAN single point with band energies (20 atoms, 96 k-points, bands at 4 k-points): 15 s on 4 vCPUs (Intel Xeon).", "Our DFT code, r²SCAN DFPT Γ-point phonons, permittivity and Born charges with their ground state (20 atoms, 48 k-points, further k-points of its own for the field's response): 46 s on 16 vCPUs (Intel Xeon).", "pydefect, finite-size charge corrections, 17 runs: 2 to 4 s each on 4 vCPUs (AMD EPYC), summing to 43 s.", "Its runs, timed or not, include those on the perfect crystal, and the semilocal search for the defect's structures."]}}